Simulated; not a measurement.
{"formula": "FrRa2Ni2F9", "space_group": "R3m", "property": "magnetic ordering temperature, exchange couplings and magnons", "method": {"name": "r²SCAN+U (U = 2.4 eV on Ni) fit to collinear orders' energies, with a classical Monte Carlo", "program": "The DFT code and UppASD 6.0.2", "known_error": "On oxides and fluorides with a U it was mostly too low, and came within a quarter of the measured ordering temperature for 7 of 9 in our first test but only 1 of 11 in a second, where it gave 0.1 to 2 times the measured one, and it was far too high for a ferromagnetic iodide."}, "notes": ["The couplings are from the energies of collinear orders, with the relaxed crystal held. 14 runs were made, in cells of up to 28 atoms. The k-meshes have 24 to 50 points.", "The Curie–Weiss temperature is much rougher than an ordering temperature, and can have the wrong sign where couplings compete.", "A coupling's neighbours are the number of such pairs that an atom of its first site has, on average.", "With the same couplings, quantum spins S would have mean-field and Curie–Weiss temperatures (S + 1)/S times as large as these classical ones.", "With a U the couplings and magnons may still be too strong. Classical spins order too low, which can hide that in the temperature.", "An element's sites are numbered as they come in the structure.", "The values leave out spin–orbit coupling.", "The remaining notes are on the crystal's structure and ground state.", "Nearly all the compounds of Fr and Ra from which the hull is built are copies of like elements' compounds, so a missing competing phase is likelier than usual.", "In our tests on five chlorides and bromides, the gap in r²SCAN with a U was up to 1.5 eV too narrow. We have tested no fluoride, whose gap may be several eV too narrow.", "With spin–orbit coupling a gap in r²SCAN+U is usually too narrow, so it needn't be nearer the real one than the gap without.", "r²SCAN+U can choose the wrong magnetic order, or give one to a crystal that really has none."], "caution": "Some of these results are doubtful; see the notes after them.", "structure": {"cell": {"a": 5.947, "c": 21.833}, "sites": [["Fr", "3a", 0, 0, 0], ["Ra", "3a", 0, 0, 0.2146], ["Ra", "3a", 0, 0, 0.4208], ["Ni", "3a", 0, 0, 0.6034], ["Ni", "3a", 0, 0, 0.8267], ["F", "9b", 0.16, 0.84, 0.5436], ["F", "9b", 0.1675, 0.8325, 0.3155], ["F", "9b", 0.1631, 0.8369, 0.7803]], "relaxed_in": "r²SCAN+U (U = 2.4 eV on Ni)", "starting_structure": "a guess, made by putting other elements into another crystal's structure, with its cell estimated from like compounds, by learned potentials and a fit to DFT's volumes"}, "values": {"curie_temperature_K": 30, "mean_field_temperature_K": 84, "curie_weiss_temperature_K": -88, "model_keeps_the_order": true, "magnon_bandwidth_meV": 22, "mean_spins_with_what_they_induce_μB": {"Ni1": 2.0, "Ni2": 2.0}, "chief_couplings": [{"pair": "Ni1–Ni2", "distance_Å": 4.19, "neighbours": 3, "spins": "opposed", "J_meV": -7.44}, {"pair": "Ni1–Ni2", "distance_Å": 4.87, "neighbours": 1, "spins": "opposed", "J_meV": 0.0}, {"pair": "Ni1–Ni2", "distance_Å": 7.69, "neighbours": 6, "spins": "opposed", "J_meV": 0.0}, {"pair": "Ni1–Ni1", "distance_Å": 5.95, "neighbours": 6, "spins": "parallel", "J_meV": -0.07}, {"pair": "Ni1–Ni1", "distance_Å": 8.05, "neighbours": 6, "spins": "parallel", "J_meV": 0.0}, {"pair": "Ni2–Ni2", "distance_Å": 5.95, "neighbours": 6, "spins": "parallel", "J_meV": -0.11}]}, "ground_state": {"method": "r²SCAN+U", "program": "dft", "energy_above_hull_meV_per_atom": 16, "magnetic_order": "ferrimagnetic"}, "notes_on_the_results": {"notes": ["They are fitted to E = −Σ J e·e over pairs of unit vectors, so a positive J favours parallel spins. There are 7 couplings, out to 8.0 Å, which take in those of longer bonds. Of the couplings, 1 is too small to tell from none, and taken as none. The fit has no separate term for one bond within that reach, at 8.05 Å, so its coupling is either missing or taken in by others. The fit misses the energies by 0.00 meV per spin, where those energies span 22 meV per spin.", "All of one atom's couplings add up to: Ni1 +21.9, Ni2 +21.7 meV. In such a sum each counts as positive where it favours this order. In the model, parallel spins lie 22 meV per spin above this order, with the structure held.", "In the model this order is stable against every small turn, so no spiral, canting or other order lies lower.", "In one direction its order has next to no stiffness, since its layers or chains are hardly coupled or since couplings cancel, and a lone layer or chain of such spins never quite orders. So the Monte Carlo's figure is only an estimate: the temperature at which the order spreads across the finite sample that was simulated, or across one of its layers. Whether and where the real crystal orders would depend on its anisotropy and on quantum fluctuations, which are left out.", "The magnons are from linear spin-wave theory without anisotropy, and long waves travel at 7.9 km/s in the fastest direction and 0.52 in the slowest.", "The remaining notes are on the crystal's structure and ground state.", "Its opposed Ni moments are equal, as in an antiferromagnet, and it counts as ferrimagnetic only because no symmetry relates their sites."]}, "run_times": {"this_property": ["r²SCAN+U single point, 5 runs (spin-polarised): from 64 s (14 atoms, 50 k-points) to 3.3 min (28 atoms, 25 k-points) on 4 vCPUs (Intel Xeon), summing to 11 min.", "r²SCAN+U single point, 9 runs (28 atoms, 24 k-points, spin-polarised): 44 to 67 s each on 16 vCPUs (Intel Xeon), summing to 8.7 min.", "UppASD, classical Heisenberg Monte Carlo temperature scan with the model's ground state and spin waves (2 spins and 19 couplings per cell, supercells of some thousands of spins): 46 s on 16 vCPUs (Intel Xeon).", "Together these used 3.3 vCPU-hours."]}}